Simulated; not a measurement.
{"formula": "Ru3Ir5", "space_group": "I-4m2", "property": "Mössbauer parameters", "of": {"nucleus": "193Ir"}, "method": {"name": "r²SCAN", "program": "dft", "known_error": "These runs use's own PAW data, which differ from the ground state's."}, "notes": ["Spin–orbit coupling is left out, which can move the gradients at and beside Ir. In our tests it moved some heavy elements' by next to nothing, and Bi's in Bi₂Se₃ by over half."], "caution": "Some of these results are doubtful; see the notes after them.", "structure": {"cell": {"a": 3.82, "c": 15.278}, "sites": [["Ru", "2a", 0, 0, 0], ["Ru", "4f", 0, 0.5, 0.1231], ["Ir", "2b", 0, 0, 0.5], ["Ir", "4e", 0, 0, 0.2509], ["Ir", "4f", 0, 0.5, 0.6252]], "relaxed_in": "r²SCAN", "starting_structure": "a calculated one from the Alexandria database"}, "values": {"sites": {"Ir1": {"isomer_shift_mm_per_s": 0.78, "quadrupole_splitting_mm_per_s": -0.17, "Vzz_1e21_V_per_m2": -1.11, "asymmetry": 0, "Vzz_axis": "along c"}, "Ir2": {"isomer_shift_mm_per_s": 0.43, "quadrupole_splitting_mm_per_s": -0.2, "Vzz_1e21_V_per_m2": -1.2, "asymmetry": 0.74, "Vzz_axis": "at right angles to c"}, "Ir3": {"isomer_shift_mm_per_s": 0.61, "quadrupole_splitting_mm_per_s": -0.06}}, "mean_isomer_shift_mm_per_s": 0.57}, "ground_state": {"method": "r²SCAN", "program": "dft", "energy_above_hull_meV_per_atom": 11, "magnetic_order": "none"}, "notes_on_the_results": {"notes": ["The parameters are for atoms at rest. Velocities are for the γ ray of 73 keV. The splitting has the sign of eQVzz, for the ground level's tabulated quadrupole moment Q of +751 mb (Stone, IAEA, INDC(NDS)-0833, 2021). A site's number counts its element's sites in the structure's order.", "At Ir1, a coarser mesh of k-points changes the quadrupole splitting by 0.03 mm/s.", "At Ir3, a coarser mesh of k-points changes the quadrupole splitting by 0.02 mm/s.", "So its gradient, in 10²¹ V/m², isn't given as a value: Vzz = −0.40 at right angles to c and η = 0.17.", "By Löwdin's projections in the DFT code, Ir1's d orbitals hold 7.80 electrons, and dxy + dx²−y² − (dxz + dyz)/2 − dz² is +0.01, with z along the axis of Vzz; Ir2's d orbitals hold 7.84 electrons, and dxy + dx²−y² − (dxz + dyz)/2 − dz² is +0.02, with z along the axis of Vzz; Ir3's d orbitals hold 7.82 electrons, and dxy + dx²−y² − (dxz + dyz)/2 − dz² is 0.00, with z along the axis of Vzz. These counts move charge from anions to cations, so they compare only between sites with like neighbours, and to about 0.03 electron. A positive imbalance makes Vzz more positive, but uneven p orbitals, which aren't counted, often outweigh it.", "The isomer shift is against Ir metal, from the density at the nucleus by a straight line that is fitted to the measured shifts of 7 sites. So few sites make the known error itself unsure, and five of them are complex ions, which we calculated in salts of our own choice."]}, "run_times": {"this_property": ["r²SCAN single point with electric field gradients (8 atoms, 3,888 k-points): 2.3 min on 4 vCPUs (Intel Xeon).", "r²SCAN single point with electric field gradients on a coarser k-mesh as a check (8 atoms, 1,728 k-points): 47 s on 4 vCPUs (Intel Xeon).", "r²SCAN single point (8 atoms, 800 k-points): 35 s on 4 vCPUs (AMD EPYC).", "Together these used 15 vCPU-minutes."]}}